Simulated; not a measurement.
{"material": "an amorphous solid of 50.0% C, 50.0% Si by atoms, at 2.86 g/cm³", "nominal_atomic_percent": {"C": 50.0, "Si": 50.0}, "how_its_cells_were_made": "Learned potentials (NEPs) cooled 6 melts of about 100 atoms (starting temperature 3700 to 3900 K) at 32 to 140 K/ps, at the stated density. Of several coolings of each, the amorphous one of lowest energy was annealed by the learned potential PET-MAD. The amorphous ones were 5 from the NEP fitted to PBEsol. VASP, in r²SCAN+rVV10 without spin, then relaxed each glass's atoms at 0 K. Springs hindered gas molecules from forming while it was hot. The density is an input. So fast a quench leaves far more dangling bonds than a real film has, and the composition may really crystallise or unmix.", "remarks": ["Some of these results are doubtful; see the notes after them."], "cell": "Number 2 of 5. One cell's values scatter about the glass's.", "atoms_in_the_cell": {"C": 50, "Si": 50}, "structure": {"method": "A learned potential's quench, last relaxed in r²SCAN+rVV10 by our DFT code.", "cubic_cell_side_angstrom": 10.519, "positions_angstrom": {"C": [[2.58, 0.04, 4.86], [8.25, 6.78, 4.88], [0.31, 5.19, 10.24], [6.94, 4.37, 4.57], [5.35, 9.98, 6.28], [2.54, 8.51, 0.02], [1.61, 6.37, 5.32], [4.99, 7.64, 8.24], [10.41, 2.92, 7.81], [7.96, 1.84, 5.98], [9.93, 8.71, 9.78], [6.69, 9.44, 10.11], [2.45, 8.62, 7.29], [5.45, 4.91, 9.37], [10.31, 10.31, 6.92], [2.14, 3.26, 5.42], [7.43, 8.02, 2.19], [10.32, 8.3, 3.17], [7.96, 4.94, 7.28], [8.13, 3.73, 10.16], [2.8, 3.33, 8.87], [10.36, 0.96, 4.16], [9.23, 0.13, 1.45], [4.57, 10.12, 2.14], [1.31, 5.19, 2.92], [6.32, 5.15, 1.77], [4.82, 4.54, 6.83], [5.01, 7.41, 0.95], [2.82, 7.81, 3.13], [7.82, 8.3, 7.35], [0.96, 0.77, 9.7], [7.9, 2.46, 2.9], [2.68, 1.11, 7.31], [5.94, 1.88, 8.51], [0.19, 2.78, 1.74], [10.26, 7.03, 7.64], [6.64, 6.89, 5.08], [7.98, 9.73, 4.59], [1.73, 10.49, 1.92], [8.92, 5.22, 2.16], [9.83, 3.95, 4.82], [3.45, 2.75, 2.05], [3.9, 0.74, 10.27], [2.63, 6.18, 8.45], [7.89, 6.63, 9.86], [5.14, 2.14, 5.28], [4.11, 5.14, 3.95], [6.43, 1.43, 0.77], [8.77, 0.99, 9.48], [3.2, 5.46, 0.81]], "Si": [[7.68, 0.88, 2.09], [4.64, 1.5, 1.41], [3.16, 7.93, 8.89], [10.19, 1.09, 8.31], [8.59, 5.13, 4.06], [1.73, 10.18, 6.61], [9.91, 3.72, 9.52], [5.9, 5.54, 3.6], [4.27, 8.44, 6.65], [1.14, 7.08, 3.55], [4.75, 3.44, 8.46], [2.65, 1.44, 9.16], [5.05, 5.61, 0.52], [0.96, 9.52, 10.35], [2.2, 4.97, 9.78], [1.83, 2.85, 7.25], [7.32, 5.04, 9.1], [6.27, 1.33, 6.75], [6.82, 8.85, 5.75], [8.57, 8.22, 3.7], [9.62, 8.8, 7.81], [3.22, 7.28, 1.35], [7.37, 2.13, 9.75], [1.61, 1.62, 4.47], [3.41, 6.79, 4.67], [0.1, 4.7, 1.61], [3.23, 10.01, 0.82], [4.44, 5.88, 8.09], [5.65, 0.46, 9.8], [1.85, 1.92, 2.19], [5.97, 8.87, 1.35], [9.79, 6.8, 9.52], [1.06, 4.65, 4.72], [8.68, 6.66, 6.73], [4.04, 3.75, 5.3], [9.01, 3.41, 6.52], [0.02, 10.08, 2.73], [9.13, 0.37, 5.44], [3.03, 9.67, 3.25], [6.47, 5.18, 6.14], [8.56, 9.87, 10.39], [7.69, 3.89, 1.59], [6.88, 2.57, 4.52], [7.71, 6.44, 1.28], [10.12, 1.49, 0.39], [3.07, 4.56, 2.44], [4.05, 0.7, 5.77], [9.7, 2.53, 3.43], [6.77, 8.0, 8.9], [1.52, 6.94, 7.08]]}}, "density": {"method": "It's an input.", "g_per_cm3": 2.86}, "pressure": {"method": "The static pressure at that density, in r²SCAN+rVV10 by our DFT code.", "known_error": "It was within 1.5 GPa of VASP's in 19 films. It depends on the quench, and isn't a prediction of a deposited film's stress.", "gpa": -6.2}, "thermal_conductivity": {"method": "Calculated by the harmonic theory of Allen and Feldman, in r²SCAN+rVV10 without spin, by our plane-wave PAW DFT code. That relaxed the cell's atoms again at its volume, to 0.003 eV/Å, and found its force constants by perturbation theory, at 500 eV and the k-point (¼, ¼, ¼). They were interpolated to 4×4×4 wavevectors. The long-ranged forces of the Born charges are left out in this cell, where the filled and empty levels at that k-point, which may be a defect's, lie within 0.5 eV, and the levels there are smeared by 0.05 eV. A mode's diffusivity sums its couplings to the others by the heat flux, and we gave that sum's delta function a Gaussian's standard deviation of 1.7 meV, which is four spacings of the lower half of the modes. The modes have Bose–Einstein statistics, and the structure is frozen at every temperature. Anharmonicity, the long free paths of sound waves, any electrons' heat and a film's interfaces are left out.", "known_error": "It failed its check, and can read far too low. For 17 films of silicon nitride, silicon and carbon at room temperature, it gave a median 0.7 of the measured value, and 0.4 to 1.0 for eight in ten. It told them apart no better than one constant does. Hydrogenated silicon came out at a third of the measured value, and a bulk diamond-like carbon at under a tenth. Three carbon films read 0.8 to 1.5 at room temperature, and 0.4 to 0.9 at 100 K.", "cautions": ["Some of these results are doubtful; see the notes after them."], "at_300_k_w_per_m_k": 1.47, "along_x_y_and_z_at_300_k_w_per_m_k": [1.57, 1.47, 1.38], "by_temperature_w_per_m_k": {"100 K": 0.564, "150 K": 0.921, "200 K": 1.18, "250 K": 1.35, "300 K": 1.47, "400 K": 1.62, "500 K": 1.7, "600 K": 1.75}, "notes_on_the_results": {"cautions": ["In this cell, halving or doubling the Gaussian changes the value at 300 K by 12%.", "In this cell, halving or doubling the Gaussian changes the value at 100 K by 24%."]}}, "notes_on_the_results": {"remarks": ["1 of the 6 melts ended with crystallites or stacked layers, and is left out."]}, "run_times": ["r²SCAN+rVV10 relaxation, perturbation theory and Allen–Feldman sums in our DFT code (100 atoms): 549 s on 16 vCPUs (AMD EPYC)."]}